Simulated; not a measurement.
{"series": "added HF, on bare α-MoO₃(010)", "what_changes": "the coverage", "about": "These values are gathered from the members' own records, and the series may have further members that aren't given here. A pair of members is compared in the methods that have both. The methods disagree on it if two put it in opposite orders, each by more than any stated margin, and it's otherwise too close to tell if one is within that margin. Signs are counted likewise. A percentage is null where the mean size is within the margin. Agreement between methods doesn't show that they're right.", "quantities": [{"quantity": "the mean energy of HF(g) → HF(surface, split or whole), in eV", "methods_and_checks": ["r²SCAN+rVV10, on the lowest structures that a search on learned potentials and DFT's relaxations found. A mean or a change counts from the starting surface. RPBE, rev-vdW-DF2 and HSE06 are single points on the r²SCAN+rVV10 structures and lattice, and of those only rev-vdW-DF2 has dispersion. The cell keeps the untreated lattice, so a modified layer can be strained. Energies have no zero-point, thermal or spin–orbit terms, and none is a barrier. These values haven't been checked against measurements."], "members": [{"member": "0.8 per nm², or 1/9 for each (1×1) cell of the unreconstructed face", "note": "The added atoms lie on the surface, and break none of its back bonds. Still whole: 1 of the 1 HF.", "r²SCAN+rVV10": -0.31, "RPBE": 0.14, "rev-vdW-DF2": -0.19, "HSE06": -0.06}, {"member": "1.5 per nm², or 2/9 for each (1×1) cell of the unreconstructed face", "note": "The added atoms lie on the surface, and break none of its back bonds. Still whole: 2 of the 2 HF.", "r²SCAN+rVV10": -0.38, "RPBE": -0.01, "rev-vdW-DF2": -0.29, "HSE06": -0.18}, {"member": "3.1 per nm², or 4/9 for each (1×1) cell of the unreconstructed face", "note": "The added atoms lie on the surface, and break none of its back bonds. Still whole: 4 of the 4 HF.", "r²SCAN+rVV10": -0.44, "RPBE": -0.13, "rev-vdW-DF2": -0.37, "HSE06": -0.28}, {"member": "5.4 per nm², or 7/9 for each (1×1) cell of the unreconstructed face", "note": "Back bonds broken in the cell: 7. Added atoms that lie beneath a neighbour, other than H on N, O or a halogen: 2. Atoms other than H, N, O, S and halogens that lie over 1.2 Å from the starting places that they best match: 1 Mo (up to 3.4 Å; 1 lifted by over 1.5 Å, and at most 3.1). Still whole: 0 of the 7 HF. Formed, and still on the surface: 1 H₂O and 1 H₃O⁺.", "r²SCAN+rVV10": -0.6, "RPBE": -0.3, "rev-vdW-DF2": -0.49, "HSE06": -0.41}, {"member": "7.0 per nm², or 1 for each (1×1) cell of the unreconstructed face", "note": "Back bonds broken in the cell: 7. Added atoms that lie beneath a neighbour, other than H on N, O or a halogen: 2. Atoms other than H, N, O, S and halogens that lie over 1.2 Å from the starting places that they best match: 1 Mo (up to 3.3 Å; 1 lifted by over 1.5 Å, and at most 3.1). Still whole: 2 of the 9 HF. Formed, and still on the surface: 1 H₂O and 1 H₃O⁺.", "r²SCAN+rVV10": -0.59, "RPBE": -0.32, "rev-vdW-DF2": -0.51, "HSE06": -0.43}, {"member": "10.8 per nm², or 14/9 for each (1×1) cell of the unreconstructed face", "note": "Back bonds broken in the cell: 6. Added atoms that lie beneath a neighbour, other than H on N, O or a halogen: 3. Atoms other than H, N, O, S and halogens that lie over 1.2 Å from the starting places that they best match: 1 Mo (up to 3.2 Å; 1 lifted by over 1.5 Å, and at most 3.0). Still whole: 5 of the 14 HF. Formed, and still on the surface: 1 H₂O and 2 H₃O⁺.", "r²SCAN+rVV10": -0.58, "RPBE": -0.26, "rev-vdW-DF2": -0.49, "HSE06": -0.4}], "agreement": {"margin": 0.03, "all methods": {"on_each_member's_sign": {"agree": 4, "disagree": 1, "too_close_to_tell": 1}, "on_each_pair's_order": {"agree": 12, "disagree": 0, "too_close_to_tell": 3}}, "RPBE against r²SCAN+rVV10": {"on_each_member's_sign": {"agree": 4, "disagree": 1, "too_close_to_tell": 1}, "on_each_pair's_order": {"agree": 12, "disagree": 0, "too_close_to_tell": 3}, "mean_difference": 0.337, "mean_absolute_difference_as_percent_of_the_mean_size": 69.7, "mean_absolute_difference_in_changes_between_members_as_percent_of_their_mean_size": 50.5}, "rev-vdW-DF2 against r²SCAN+rVV10": {"on_each_member's_sign": {"agree": 6, "disagree": 0}, "on_each_pair's_order": {"agree": 12, "disagree": 0, "too_close_to_tell": 3}, "mean_difference": 0.0933, "mean_absolute_difference_as_percent_of_the_mean_size": 19.3, "mean_absolute_difference_in_changes_between_members_as_percent_of_their_mean_size": 15.3}, "HSE06 against r²SCAN+rVV10": {"on_each_member's_sign": {"agree": 6, "disagree": 0}, "on_each_pair's_order": {"agree": 12, "disagree": 0, "too_close_to_tell": 3}, "mean_difference": 0.19, "mean_absolute_difference_as_percent_of_the_mean_size": 39.3, "mean_absolute_difference_in_changes_between_members_as_percent_of_their_mean_size": 26.1}}}, {"quantity": "the rise of the vacuum level over the slab's inside, in eV", "methods_and_checks": [{"for": ["0.8 per nm², or 1/9 for each (1×1) cell of the unreconstructed face", "1.5 per nm², or 2/9 for each (1×1) cell of the unreconstructed face", "3.1 per nm², or 4/9 for each (1×1) cell of the unreconstructed face"], "about": "r²SCAN+rVV10, on the lowest structures that a search on learned potentials and DFT's relaxations found. A mean or a change counts from the starting surface. RPBE, rev-vdW-DF2 and HSE06 are single points on the r²SCAN+rVV10 structures and lattice, and of those only rev-vdW-DF2 has dispersion. The cell keeps the untreated lattice, so a modified layer can be strained. Energies have no zero-point, thermal or spin–orbit terms, and none is a barrier. These values haven't been checked against measurements."}, {"for": ["5.4 per nm², or 7/9 for each (1×1) cell of the unreconstructed face", "7.0 per nm², or 1 for each (1×1) cell of the unreconstructed face", "10.8 per nm², or 14/9 for each (1×1) cell of the unreconstructed face"], "about": "r²SCAN+rVV10, on the lowest structures that a search on learned potentials and DFT's relaxations found. A mean or a change counts from the starting surface. RPBE, rev-vdW-DF2 and HSE06 are single points on the r²SCAN+rVV10 structures and lattice, and of those only rev-vdW-DF2 has dispersion. The cell keeps the untreated lattice, so a modified layer can be strained. Energies have no zero-point, thermal or spin–orbit terms, and none is a barrier. These values haven't been checked against measurements. A rebuilt layer's shift of levels depends on the structure that its search ended in, which all the methods share. In 76 such layers a second search moved it by a mean 22% (0.24 eV) in r²SCAN+rVV10, and by up to 2 eV, with a change of sign. It moved 78 plain overlayers' shifts by a mean 4%, and seven of those by 0.05 to 0.5 eV."}], "members": [{"member": "0.8 per nm², or 1/9 for each (1×1) cell of the unreconstructed face", "r²SCAN+rVV10": -0.02, "RPBE": -0.02, "rev-vdW-DF2": -0.02, "HSE06": -0.02}, {"member": "1.5 per nm², or 2/9 for each (1×1) cell of the unreconstructed face", "r²SCAN+rVV10": 0.0, "RPBE": 0.0, "rev-vdW-DF2": 0.0, "HSE06": 0.0}, {"member": "3.1 per nm², or 4/9 for each (1×1) cell of the unreconstructed face", "r²SCAN+rVV10": 0.04, "RPBE": 0.04, "rev-vdW-DF2": 0.04, "HSE06": 0.05}, {"member": "5.4 per nm², or 7/9 for each (1×1) cell of the unreconstructed face", "r²SCAN+rVV10": -0.89, "RPBE": -0.88, "rev-vdW-DF2": -0.86, "HSE06": -0.91}, {"member": "7.0 per nm², or 1 for each (1×1) cell of the unreconstructed face", "r²SCAN+rVV10": -0.5, "RPBE": -0.49, "rev-vdW-DF2": -0.48, "HSE06": -0.51}, {"member": "10.8 per nm², or 14/9 for each (1×1) cell of the unreconstructed face", "r²SCAN+rVV10": -0.68, "RPBE": -0.68, "rev-vdW-DF2": -0.66, "HSE06": -0.68}], "agreement": {"margin": 0.03, "all methods": {"on_each_member's_sign": {"agree": 4, "disagree": 0, "too_close_to_tell": 2}, "on_each_pair's_order": {"agree": 14, "disagree": 0, "too_close_to_tell": 1}}, "RPBE against r²SCAN+rVV10": {"on_each_member's_sign": {"agree": 4, "disagree": 0, "too_close_to_tell": 2}, "on_each_pair's_order": {"agree": 14, "disagree": 0, "too_close_to_tell": 1}, "mean_difference": 0.00333, "mean_absolute_difference_as_percent_of_the_mean_size": 0.9, "mean_absolute_difference_in_changes_between_members_as_percent_of_their_mean_size": 1.1}, "rev-vdW-DF2 against r²SCAN+rVV10": {"on_each_member's_sign": {"agree": 4, "disagree": 0, "too_close_to_tell": 2}, "on_each_pair's_order": {"agree": 14, "disagree": 0, "too_close_to_tell": 1}, "mean_difference": 0.0117, "mean_absolute_difference_as_percent_of_the_mean_size": 3.3, "mean_absolute_difference_in_changes_between_members_as_percent_of_their_mean_size": 3.2}, "HSE06 against r²SCAN+rVV10": {"on_each_member's_sign": {"agree": 4, "disagree": 0, "too_close_to_tell": 2}, "on_each_pair's_order": {"agree": 14, "disagree": 0, "too_close_to_tell": 1}, "mean_difference": -0.00333, "mean_absolute_difference_as_percent_of_the_mean_size": 1.9, "mean_absolute_difference_in_changes_between_members_as_percent_of_their_mean_size": 2.5}}}, {"quantity": "the mean energy of HF(g) → HF(surface, split or whole), with the RPA, in eV", "methods_and_checks": ["r²SCAN+rVV10, as for the other mean energy. The RPA is exact exchange and the random-phase approximation's correlation on PBEsol's orbitals, in the DFT code, as single points without spin on the r²SCAN+rVV10 structures, and rSE adds renormalised single excitations. The slabs have one shifted k-point, or 2×2 where that needed a large correction, and 10 Å or more of vacuum, and the response a cutoff of 200 eV, with the DFT code's own corrections for the mesh and that cutoff. A 2×2 mesh moved three such energies by at most 2%, and six with large corrections by 1 to 22% (about 0.02 eV at most). 400 eV moved three on Si(100) by about 1%. These values haven't been checked against measurements."], "members": [{"member": "0.8 per nm², or 1/9 for each (1×1) cell of the unreconstructed face", "note": "rSE may overbind on a metal with an empty d shell: against 13 measured adsorptions on TiO₂ it did so by a mean 29% (0.23 eV), where the plain RPA erred by 8%.", "r²SCAN+rVV10": -0.31, "RPA": -0.16, "RPA+rSE": -0.29}, {"member": "1.5 per nm², or 2/9 for each (1×1) cell of the unreconstructed face", "note": "rSE may overbind on a metal with an empty d shell: against 13 measured adsorptions on TiO₂ it did so by a mean 29% (0.23 eV), where the plain RPA erred by 8%.", "r²SCAN+rVV10": -0.38, "RPA": -0.23, "RPA+rSE": -0.36}, {"member": "3.1 per nm², or 4/9 for each (1×1) cell of the unreconstructed face", "note": "rSE may overbind on a metal with an empty d shell: against 13 measured adsorptions on TiO₂ it did so by a mean 29% (0.23 eV), where the plain RPA erred by 8%.", "r²SCAN+rVV10": -0.44, "RPA": -0.3, "RPA+rSE": -0.41}, {"member": "5.4 per nm², or 7/9 for each (1×1) cell of the unreconstructed face", "note": "rSE may overbind on a metal with an empty d shell: against 13 measured adsorptions on TiO₂ it did so by a mean 29% (0.23 eV), where the plain RPA erred by 8%.", "r²SCAN+rVV10": -0.6, "RPA": -0.31, "RPA+rSE": -0.59}, {"member": "7.0 per nm², or 1 for each (1×1) cell of the unreconstructed face", "note": "rSE may overbind on a metal with an empty d shell: against 13 measured adsorptions on TiO₂ it did so by a mean 29% (0.23 eV), where the plain RPA erred by 8%.", "r²SCAN+rVV10": -0.59, "RPA": -0.34, "RPA+rSE": -0.58}, {"member": "10.8 per nm², or 14/9 for each (1×1) cell of the unreconstructed face", "note": "rSE may overbind on a metal with an empty d shell: against 13 measured adsorptions on TiO₂ it did so by a mean 29% (0.23 eV), where the plain RPA erred by 8%.", "r²SCAN+rVV10": -0.58, "RPA": -0.34, "RPA+rSE": -0.56}], "agreement": {"margin": 0.03, "all methods": {"on_each_member's_sign": {"agree": 6, "disagree": 0}, "on_each_pair's_order": {"agree": 11, "disagree": 0, "too_close_to_tell": 4}}, "RPA against r²SCAN+rVV10": {"on_each_member's_sign": {"agree": 6, "disagree": 0}, "on_each_pair's_order": {"agree": 11, "disagree": 0, "too_close_to_tell": 4}, "mean_difference": 0.203, "mean_absolute_difference_as_percent_of_the_mean_size": 42.1, "mean_absolute_difference_in_changes_between_members_as_percent_of_their_mean_size": 51.4}, "RPA+rSE against r²SCAN+rVV10": {"on_each_member's_sign": {"agree": 6, "disagree": 0}, "on_each_pair's_order": {"agree": 12, "disagree": 0, "too_close_to_tell": 3}, "mean_difference": 0.0183, "mean_absolute_difference_as_percent_of_the_mean_size": 3.8, "mean_absolute_difference_in_changes_between_members_as_percent_of_their_mean_size": 5.9}}}, {"quantity": "the energy to take off H₂O(g), in eV", "methods_and_checks": ["r²SCAN+rVV10. Each value is one local removal from the lowest structure that a search found, with ligands from within 5 Å. What stays behind was only relaxed, so a value is an upper bound, and can jump by several eV between members with the atom that was within reach and how well its hole heals. All the methods share those structures, so their agreement doesn't make such a jump a trend in etching. None has been checked against a measurement. RPBE, rev-vdW-DF2 and HSE06 are single points on the r²SCAN+rVV10 structures and lattice, and of those only rev-vdW-DF2 has dispersion. The cell keeps the untreated lattice, so a modified layer can be strained. Energies have no zero-point, thermal or spin–orbit terms, and none is a barrier."], "members": [{"member": "1.5 per nm², or 2/9 for each (1×1) cell of the unreconstructed face", "note": "Bonds cut: 1 Mo–O and 2 F–H. It had none of its 2 ligands, and took 2 from other atoms. With the rest in its lowest known form it would be 0.75 eV in r²SCAN+rVV10.", "r²SCAN+rVV10": 1.56, "RPBE": 1.1, "rev-vdW-DF2": 1.47, "HSE06": 1.54}, {"member": "3.1 per nm², or 4/9 for each (1×1) cell of the unreconstructed face", "note": "Bonds cut: 2 Mo–O and 2 F–H. It had none of its 2 ligands, and took 2 from other atoms.", "r²SCAN+rVV10": 1.02, "RPBE": 0.69, "rev-vdW-DF2": 1.09, "HSE06": 1.06}, {"member": "5.4 per nm², or 7/9 for each (1×1) cell of the unreconstructed face", "note": "Bonds cut: 1 O–H. It had 2 of its 2 ligands already.", "r²SCAN+rVV10": 0.94, "RPBE": 0.57, "rev-vdW-DF2": 0.86, "HSE06": 0.73}, {"member": "7.0 per nm², or 1 for each (1×1) cell of the unreconstructed face", "note": "Bonds cut: 1 O–H. It had 2 of its 2 ligands already.", "r²SCAN+rVV10": 0.92, "RPBE": 0.63, "rev-vdW-DF2": 0.87, "HSE06": 0.8}, {"member": "10.8 per nm², or 14/9 for each (1×1) cell of the unreconstructed face", "note": "Bonds cut: none. It had 2 of its 2 ligands already.", "r²SCAN+rVV10": 0.93, "RPBE": 0.52, "rev-vdW-DF2": 0.87, "HSE06": 0.72}], "agreement": {"margin": 0.03, "all methods": {"on_each_member's_sign": {"agree": 5, "disagree": 0}, "on_each_pair's_order": {"agree": 7, "disagree": 0, "too_close_to_tell": 3}}, "RPBE against r²SCAN+rVV10": {"on_each_member's_sign": {"agree": 5, "disagree": 0}, "on_each_pair's_order": {"agree": 7, "disagree": 0, "too_close_to_tell": 3}, "mean_difference": -0.372, "mean_absolute_difference_as_percent_of_the_mean_size": 34.6, "mean_absolute_difference_in_changes_between_members_as_percent_of_their_mean_size": 30.7}, "rev-vdW-DF2 against r²SCAN+rVV10": {"on_each_member's_sign": {"agree": 5, "disagree": 0}, "on_each_pair's_order": {"agree": 7, "disagree": 0, "too_close_to_tell": 3}, "mean_difference": -0.042, "mean_absolute_difference_as_percent_of_the_mean_size": 6.5, "mean_absolute_difference_in_changes_between_members_as_percent_of_their_mean_size": 25.5}, "HSE06 against r²SCAN+rVV10": {"on_each_member's_sign": {"agree": 5, "disagree": 0}, "on_each_pair's_order": {"agree": 7, "disagree": 0, "too_close_to_tell": 3}, "mean_difference": -0.104, "mean_absolute_difference_as_percent_of_the_mean_size": 11.2, "mean_absolute_difference_in_changes_between_members_as_percent_of_their_mean_size": 50.4}}}]}